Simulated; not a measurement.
{"formula": "LiZrCoGe", "space_group": "F-43m", "property": "effective masses", "method": {"name": "r²SCAN without spin–orbit coupling or phonons, as the bare bands' conductivity masses, averaged over each edge's carriers at 300 K", "program": "The DFT code and BoltzTraP2 26.3.1", "known_error": "We have no test on the edges of a gap that may lie between d levels, whose masses depend strongly on the functional."}, "notes": ["The distance to the next band is the least at one k-point, among the states within 0.1 eV of the edge.", "Spin–orbit coupling splits a degenerate valence top, and in our tests on nine cubic crystals made the holes' density-of-states mass 1.8 times lighter.", "Coordinates of k are in the reciprocal axes of the conventional cell.", "The remaining notes are on the crystal's structure and ground state.", "r²SCAN puts the magnetic metals Cr, Fe and Co too low in energy beside many of their compounds, so one that has been made can seem unstable, most of all where that element is among its competing phases.", "In an intermetallic compound, boride, carbide or silicide of a transition metal, the gap in r²SCAN can be too wide as well as too narrow."], "structure": {"cell": {"a": 6.01}, "sites": [["Li", "4a", 0, 0, 0], ["Zr", "4c", 0.25, 0.25, 0.25], ["Co", "4b", 0.5, 0.5, 0.5], ["Ge", "4d", 0.75, 0.75, 0.75]], "relaxed_in": "r²SCAN", "starting_structure": "a calculated one from the Open Quantum Materials Database"}, "values": {"electron_mass_mₑ": 2.1, "electron_density_of_states_mass_mₑ": 9.8, "effective_density_of_conduction_states_at_300_K_per_cm3": 7.6e+20, "conduction_bottom_at": "near k = (0.67, 0, 0)", "distance_to_the_next_conduction_band_eV": 0.82, "hole_mass_mₑ": 1.3, "hole_density_of_states_mass_mₑ": 5.0, "effective_density_of_valence_states_at_300_K_per_cm3": 2.8e+20, "valence_top_at": "L", "distance_to_the_next_valence_band_eV": 0.0}, "ground_state": {"method": "r²SCAN", "program": "dft", "energy_above_hull_meV_per_atom": 30, "magnetic_order": "none"}, "notes_on_the_results": {"notes": ["Two bands meet at the valence top, to within 5 meV."]}, "run_times": {"this_property": ["r²SCAN single point with band energies, 6 runs (4 atoms, 6×6×6 k-mesh): from 5 s (bands at 45 k-points) to 15 s (bands at 320 k-points) on 4 vCPUs (Intel Xeon), summing to 62 s.", "BoltzTraP2, band interpolation and Boltzmann transport (4 atoms, 3 bands, 495 irreducible k-points): 12 s on 4 vCPUs (AMD EPYC).", "Together these used 4.9 vCPU-minutes."]}}